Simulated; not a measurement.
{"formula": "YMg2Cu2", "space_group": "I4/mmm", "property": "optical response and colour of a metal", "method": {"name": "r²SCAN", "program": "dft", "known_error": "In our tests on 21 metals, its reflectance near 633 nm missed the measured one by 4 percentage points in the median, but by 19 to 28 in copper, TiN and AuAl₂, and in an earlier test by 38 in VN."}, "notes": ["The spectrum is that of independent particles, without local fields or spin–orbit coupling. The free electrons' damping isn't calculated, but taken as 0.1 eV. The transitions between bands are smeared by 0.1 eV, and their lifetimes, which would smooth peaks and dips, are left out.", "A reflectance is a flat surface's at normal incidence, and the colour is that of its mirror reflection in daylight. They and ε are means over polarisations. The film is free-standing and has that mean ε, and the sunlight is AM1.5G. The sphere is far smaller than the wavelength, and a value for a range is a mean over photon energy.", "r²SCAN puts the filled d bands of Cu too high, so any transitions from them begin too low, in a true metal by some tenths of an eV.", "The lowest plasmon is taken as the first energy at which ε₁ rises through zero with an ε₂ under 2, or under 5 if that zero is sharp. The strongest peak of energy loss can lie far higher. Over 8 eV ε₁ often grazes zero, so the plasmon can be many eV wide, and another zero could have counted. Its energy hasn't been tested against measurement."], "structure": {"cell": {"a": 4.054, "c": 11.839}, "sites": [["Y", "2a", 0, 0, 0], ["Mg", "4d", 0, 0.5, 0.25], ["Cu", "4e", 0, 0, 0.4001]], "relaxed_in": "r²SCAN", "starting_structure": "a calculated one from the Open Quantum Materials Database"}, "values": {"unscreened_plasma_energy_of_free_electrons_eV": 6.29, "least_unscreened_plasma_energy_over_polarisations_eV": 6.15, "polarisation_of_plasmon_and_onset": "none, as they are those of the mean ε", "lowest_plasmon_eV": 11.56, "interband_onset_eV": null, "reflectance_percent": {"450 nm": 57, "550 nm": 65, "633 nm": 66, "650 nm": 67}, "permittivity_at_633_nm": {"ε1": -9.7, "ε2": 12}, "interband_ε2": {"0.5 eV": 67, "0.75 eV": 23, "1 eV": 18, "1.25 eV": 17, "1.5 eV": 9.2, "2 eV": 11, "3 eV": 6.7, "5 eV": 4.7}, "plasmonic_quality_−ε1/ε2_at_633_nm": 0.83, "colour_CIELAB": {"L*": 84, "a*": 0, "b*": 7, "C*": 7}, "sunlight_absorbed_by_an_opaque_piece_percent": 27, "daylight_through_a_10_nm_film_percent": 37, "width_of_hyperbolic_range_eV": 0.0, "absorption_of_a_small_sphere_in_water_um2_per_um3": {"400 to 700 nm": 28, "700 to 1350 nm": 4.3}, "mean_interband_ε2_from_800_to_2500_nm": 22}, "ground_state": {"method": "r²SCAN", "program": "dft", "energy_above_hull_meV_per_atom": 54, "magnetic_order": "none"}, "notes_on_the_results": {"notes": ["The free electrons' plasma energy is 6.29 eV (6.4 across c and 6.1 along c). With the transitions between bands, the lowest plasmon lies at 11.56 eV, where the mean ε₁ rises through zero and ε₂, with the free electrons' part, is 0.53.", "The mean ε₂ of the transitions between bands is already over 1 at 0.3 eV, the lowest energy that is looked at, so no onset is given. A clear window, in which it stays under 1 just above the plasmon, is looked for only where the plasmon lies under 5 eV.", "At 633 nm, depending on the polarisation, it reflects 67% across c and 63% along c, a contrast of 5 points by the unrounded values.", "The absorption of a small sphere of it in water has no strong, clear peak between 0.5 and 5 eV, but rises to 111 μm² per μm³ by 5 eV. The sphere's plasmon needs ε₁ near −3.5 and a small ε₂."]}, "run_times": {"this_property": ["r²SCAN single point with independent-particle optics (5 atoms, 800 k-points, 400-point k-mesh for the optics, 71 bands, k·p interpolation between the k-points): 44 s on 4 vCPUs (AMD EPYC)."]}}